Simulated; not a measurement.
{"formula": "(BCl3)(BI2Cl)", "space_group": "Pm", "property": "spin–orbit splittings at the band edges", "method": {"name": "r²SCAN with spin–orbit coupling", "program": "dft", "known_error": "In our tests on 11 semiconductors with no atom heavier than tellurium, r²SCAN's split-off energies were typically 5% under the measured ones (in Carrier and Wei, arXiv:cond-mat/0403409), while its gaps are usually too narrow, and its spin splittings have had only one test against measurement (Sakano et al., arXiv:1205.3005)."}, "notes": ["The bands, and so the gap, were made self-consistent with spin–orbit coupling, with no atom moved.", "Coordinates of k are in the reciprocal axes of the conventional cell.", "The remaining notes are on the crystal's structure and ground state.", "In a crystal of molecules, the gap in r²SCAN+rVV10 was typically 35 to 45% narrower than by G₀W₀ in our tests."], "structure": {"cell": {"a": 6.439, "b": 6.68, "c": 6.717, "beta": 118.8}, "sites": [["B", "1a", 0, 0, 0], ["B", "1b", 0.3214, 0.5, 0.6887], ["I", "1a", 0.6841, 0, 0.683], ["I", "1a", 0.9671, 0, 0.2992], ["Cl", "1a", 0.2759, 0, 0.0133], ["Cl", "1b", 0.0397, 0.5, 0.665], ["Cl", "1b", 0.3521, 0.5, 0.4445], ["Cl", "1b", 0.571, 0.5, 0.9564]], "relaxed_in": "r²SCAN+rVV10", "starting_structure": "a calculated one from the Open Quantum Materials Database"}, "values": {"r²SCAN_gap_without_the_coupling_eV": 3.25, "r²SCAN_gap_with_the_coupling_eV": 3.16, "valence_top_at": "near k = (0.21, 0.17, 0.38)", "conduction_bottom_at": "zone-boundary point k = (0, 0.5, 0)", "valence_spin_splitting_meV": 35, "conduction_spin_splitting_meV": 0, "conduction_spin_splitting_coefficient_α_eV_Å": "under 0.05"}, "ground_state": {"method": "r²SCAN+rVV10", "program": "dft", "energy_above_hull_meV_per_atom": 24, "magnetic_order": "none"}, "notes_on_the_results": {"notes": ["Without the coupling, neither edge is a threefold level that lies clear of the other bands, so no split-off energy is given.", "Spins at the valence edge: the band's two branches lie 35 meV apart. The edge is a valley away from the k-points at which time reversal makes them meet, so it has no linear coefficient. Of such points the band comes nearest to the edge at the zone-boundary point k = (0, 0, 0.5), 29 meV lower, near which its branches part by 2αk, with α of 0.36 eV Å along [1 0 2], 0.15 along [0 1 0], and next to nothing at right angles to both.", "Spins at the conduction edge: the band's two branches lie within 1 meV of each other. Near the zone-boundary point k = (0, 0.5, 0) they have no splitting that is linear in k, or one with a coefficient under 0.05 eV Å. The fit gives about 0.006, which is too small to be resolved here."]}, "run_times": {"this_property": ["r²SCAN single point, 2 runs (8 atoms): 12 s (36 k-points) and 33 s (144 k-points) on 4 vCPUs (Intel Xeon).", "r²SCAN single point with band energies (8 atoms, 36 k-points, bands at 107 k-points): 9 s on 16 vCPUs (AMD EPYC).", "r²SCAN single point with band energies (8 atoms, 36 k-points, bands at 47 k-points): 30 s on 4 vCPUs (Intel Xeon).", "r²SCAN+SOC single point with band energies (8 atoms, 36 k-points, with a search for the band edges over many further k-points): 36 s on 16 vCPUs (Intel Xeon).", "Together these used 17 vCPU-minutes."]}}